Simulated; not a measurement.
{"film": "amorphous In–Ga–Zn oxide (In:Ga:Zn = 3:1:2)", "defect": "an added H₂ molecule", "series": "H₂ molecules in amorphous In–Ga–Zn oxide (In:Ga:Zn = 3:1:2), from site to site", "method": "Plane-wave PAW DFT in our DFT code, at the one k-point (¼, ¼, ¼) and at the film's own fixed lattice. r²SCAN found the structures, with the middle of a smooth cutoff at 330 eV in the searches and then at 540 eV. HSE06, DD-PBE0 and HISS are single points at those structures, at 510 eV. DD-PBE0 has 1/ε∞ = 0.26 of exact exchange, by the film's calculated ε∞, and HISS is a double range-separated hybrid. An even number of electrons was relaxed without spin, and then tested for a lower magnetic state in r²SCAN, but in the hybrids only at saddles with a narrow gap. \"HSE06, relaxed\" is no single point, but has each structure converged again in HSE06. At each charge DFT relaxed starting structures about the site, and for a full shell that stayed there a learned potential proposed more. The lowest form at the site was taken, which needn't be the lowest in the cell. Where hops were searched, it then settled, step by step, into any lower minimum that it reaches with its electrons kept, either over less than 0.2 eV or, if that minimum is no hop away, by a way no higher than its lowest hop. Values are for the settled form unless they say otherwise. Only intact H₂ was searched, and a split pair may lie lower. Its turning is treated as a harmonic vibration, which is crude in a wide void. A formation energy has the Fermi level at the conduction edge, counts O from ½O₂ and H from ½H₂ at rest, and has Kumagai and Oba's correction for a charge's images. A level (q/q′) is the Fermi level at which those charges tie. Levels are counted from the same method's conduction edge in the perfect cell, with its atoms at rest, so a negative one is in the gap and a positive one in the band. That edge is at Γ, from a 2×2×2 mesh. Electrons that spread over more than a quarter of the atoms are the band's, and give no value. Atoms' shares and charges, lengths and harmonic wavenumbers are r²SCAN's. A free energy adds the ideal gas and three modes for each atom that comes or goes, and no other change in the film's vibrations or edges. To see whether the glass itself had relaxed, each full shell's form was undone, with any missing O put back in the best of up to 25 holes. A form one hop away wasn't, and may include such a gain. It's the end of one of the lowest few hops, and others may end lower. In, Ga and Zn count as bonded to O within 2.65, 2.35 and 2.5 Å, and to H within 2.45, 2.2 and 2.25. A bond to O is broken or made if it passes that by 0.15 Å on both sides. Coordinates are in Å from the O, the vacant site, the H or the middle of two H.", "film's_making": "The film is modelled by 7 cubic, periodic and stoichiometric cells of 168 atoms, with no surface and no hydrogen of their own. A learned potential cooled each from a melt, at 10 K/ps from 1,900 to 700 K, at no pressure. 1 more of this film's cells was dropped for beginning to crystallise. r²SCAN relaxed the cells to zero pressure, though a cube keeps a shear stress of about 1 GPa, and aged them: it put a vacancy (neutral, and +2) or a proton at each O, or a hydride beside each metal atom, relaxed, undid that and relaxed again, and kept any form that was over 0.04 eV lower with no O–O or metal–metal bond. A wider search can still find lower ones. A sputtered or ALD film isn't made so, and its structure may differ.", "known_errors": "At 34 sites r²SCAN's search was repeated with twice the effort and another seed. Of their 60 forms, 49 kept their energy within 0.05 eV. Seven came out lower, by up to 0.4 eV (about 30% of r²SCAN's gap), and four higher, by up to 0.75. Forms in five compositions were relaxed again in cells eight times as large, in r²SCAN at the lower cutoff and with no new search. Some bare vacancies then gave their electrons to the band, and fell by 0.4 to 1.5 eV (30% of r²SCAN's gap or more), so the small cell can hold forms that a film wouldn't. They were all three neutral ones whose filled level lay within 0.3 eV of the conduction edge, three of 13 from there to 0.7, and seven of nine at +1 within 0.6, but none of 13 deeper forms. With electrons kept at the defect, 39 levels moved by 0.05 eV (root mean square; 4% of that gap), and 81 formation energies by 0.06, but 20 others, in which more than five atoms move over 0.5 Å, by 0.18 (15%). At the same structures, 16 r²SCAN levels differed in VASP by 0.04 eV, and 40 formation energies by 0.07 (root mean squares; 3 and 5% of the gap). From each method's conduction edge, 29 levels lay on average 0.57 eV higher in r²SCAN than in the RPA with G₀W₀'s edge, and 0.40 higher in HSE06 (19 and 14% of G₀W₀'s gap). DD-PBE0's and HISS's differed from the RPA's by 2 and 5% of it (root mean squares), though their gaps are 17% wider.", "lab_check": "We found no measured energy of H₂ in such a film, so that is unchecked. In crystalline ZnO, r²SCAN's harmonic H–H stretch was 1.4% under the one that measured lines imply.", "cell": {"atoms": "In36 Ga12 Zn24 O96", "side_Å": 12.89, "film's_density_g/cm³": 6.19}, "site": "cell 7, site 144, an O that was chosen beside its cell's widest void", "cell's_gap_eV": {"r²SCAN": 1.17, "HSE06": 2.23, "DD-PBE0": 3.02, "HISS": 3.18, "HSE06, relaxed": 2.19}, "charges": [{"charge": "0", "starting_structures": "33, of which 8 went to another place or bonding", "hydrogen_is": "one H on metal and a hydroxyl", "hydrogen": [{"nearest_O_Å": 0.979, "next_O_Å": 2.63, "between_those_O_Å": 2.92, "nearest_O's_metals": "Ga at 1.90 Å (4 O), Zn at 2.20 Å (4 O), In at 2.34 Å (6 O)", "other_H_Å": 1.875, "Bader_charge_e": 0.58}, {"nearest_O_Å": 2.78, "its_metals": "Zn at 1.64 Å (3 O), Zn at 1.90 Å (4 O)", "other_H_Å": 1.875, "Bader_charge_e": -0.45}], "from_the_chosen_site_Å": 3.65, "film's_change": {"furthest_move": "O by 1.15 Å", "move_over_0.5_Å": "3 O", "bonds_broken": "2 In–O and 2 Zn–O", "bonds_made": "2 In–O and 1 Zn–O"}, "H's_wavenumbers_cm⁻¹": [3494, 1438, 987, 864, 767, 613], "formation_energy_eV": {"r²SCAN": -0.36, "HSE06": -0.29, "DD-PBE0": -0.31, "HISS": -0.37, "HSE06, relaxed": -0.25}, "to_add_for_a_free_energy_eV": {"for its H, against 0.05 bar of H₂": {"100 °C": 0.74}}}], "notes": ["At charge 0, it settled outside the places or the bonding that were searched, and the values are for where it went.", "At charge 0, the film doesn't go back once the defect is undone, but in r²SCAN stays 0.30 eV over where it began."], "note_on_the_runs": "A run of rough relaxations has up to four, with the time of all and the steps of the longest.", "run_times": ["rough r²SCAN relaxations of a search, in our DFT code, 12 runs (168 to 170 atoms): 68 to 615 s each on 8 vCPUs (AMD EPYC, Intel Xeon).", "relaxations with a learned potential, and not DFT (170 atoms): 8 s on one shared H100.", "r²SCAN relaxation and single point, in our DFT code, 2 runs (168 to 170 atoms): 229 to 250 s each on 8 vCPUs (AMD EPYC, Intel Xeon).", "single points in HSE06, DD-PBE0, HISS, with the search for lower states, in our DFT code, 2 runs (168 to 170 atoms): 41 to 53 s each on one H200.", "HSE06 relaxation and single point, in our DFT code, 2 runs (168 to 170 atoms): 22 to 31 s each on one H200.", "r²SCAN force constants by finite differences, in our DFT code (170 atoms): 715 s on 8 vCPUs (AMD EPYC).", "the molecule H₂ in each method, in our DFT code (2 atoms): 46 s on one H200.", "r²SCAN relaxation and single point, in our DFT code (168 atoms): 12 s on one H200.", "single points in r²SCAN, HSE06, DD-PBE0, HISS, with the search for lower states, in our DFT code (168 atoms): 132 s on one H200.", "single points in HSE06, with the search for lower states, in our DFT code (168 atoms): 43 s on one H200."]}